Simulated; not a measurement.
{"material": "amorphous SiO₂/largely crystalline HfO₂ with an oxide layer of Sr", "family": "dipole layers between amorphous silica and largely crystalline hafnia", "design": {"dopant": "Sr", "codopant": null, "share": 50}, "added_cations_1e14_per_cm2": {"Sr": 7.26}, "method": "Learned potentials made this structure. NEP89 quenched the two films, and PET-MAD relaxed them, and then, with every mass set to 25 u, melted the middle of the stack at 5000 K, held it at 3200 K for 4.5 ps, cooled it to 1400 K in 9 ps and then to 100 K, and relaxed it. r²SCAN at 500 eV (PAW, Γ point, dipole correction) then relaxed it for up to 12 steps, towards 0.12 eV/Å. Atoms tagged 0 stayed where the potentials put them, and those tagged 2 moved as one body. The undoped stacks' and crystalline oxides' values were calculated beforehand in the DFT code, with the same PAW files. A threshold shift is the vacuum step of a blank, which is the same stack with a layer of HfO₂, less this stack's.", "check_against_measurements": "This method missed its check: for six elements, differences between mean shifts were 0.32 V off, where 0.25 was allowed and predicting no change gives 0.44. That supports a large change's direction, and not its size. The other quantities are unchecked. Measured with Sr alone, in other stacks: the most negative of five caps of unknown dose (Kirsch et al., Applied Physics Letters, 2008), whose shifts were 0.25 to 0.6 V in size (Sivasubramani et al., VLSI Symposium 2007).", "limits": "There is no silicon channel, gate metal or fixed charge, and the layer was put at the interface by hand. The potentials have no explicit long-range electrostatics. PET-MAD's energies favour large dipoles more than r²SCAN's do, so it probably exaggerates differences between layers. The slab's free faces can set its gap. The melt's height is fixed by an assumed volume for each oxide, which the added thickness mostly repeats.", "note": "This is one small glass. Its step scatters from glass to glass by 0.6 to 1.2 V, depending on the layer, so only the mean of many is a prediction. A state's shares are as the DFT code divides it among the atoms, and another division would give other shares.", "zero_of_the_shifts": "The blank only adds HfO₂ to HfO₂, which should shift nothing, yet its vacuum step lies 0.26 ± 0.05 V from that of the stack with no layer, for an unknown cause. So the zero of these shifts is unsure by about that much, and those from the blank were mostly more negative than the measured ones.", "threshold_shift_of_all_cells_V": {"mean": -1.185, "standard_error": 0.085, "cells": 127, "mean_from_the_stack_with_no_layer": -0.909}, "r2SCAN": {"vacuum_step_hafnia_less_silica_eV": -0.252, "slab_gap_eV": 3.544, "highest_filled_state_shares": {"O": 0.95, "Si": 0.0, "Hf": 0.04, "Sr": 0.01}, "lowest_empty_state_shares": {"O": 0.64, "Si": 0.19, "Hf": 0.0, "Sr": 0.17}, "threshold_shift_V": -1.653, "largest_force_left_eV_per_angstrom": 0.102, "dopants": {"Sr": {"effective_coordination_number": 5.31, "oxygen_bond_angstrom": 2.556, "share_of_its_oxygens_on_Si": 0.57, "share_of_its_oxygens_on_Hf": 0.5}}, "Si_O_Si_bridges": 42, "oxygens_on_one_Si": 12, "O_O_bonds": 0}, "structure_from_the_learned_potentials": {"cell_angstrom": [10.5, 10.5, 29.0], "elements": "O O O O O Si O Si O O O O Si O Si O Si O Si O O O O Si O Si Si Si O Si O O O Si O Si Si O Si Si O O Si O O Si O Si O O O O O O O Si Si O O O O Si O O O O O O Si O O Si O Hf O O O O Hf Hf O O Hf O O Hf O O Hf O Hf O O O O O Hf O Hf O O O O O O O Hf O O O Hf Hf Hf O O Hf O Hf Hf O O O Hf Hf Hf O O O O O O Hf Hf Hf O O Hf O O O O O O Hf Sr Sr O Sr Sr Sr O O Sr O O O O Sr Sr O", "tags": "0001011101010110011000000001011011100000001011011100110001011111101111011222212112112211212122221211222212212112211212122211112221121112111112121111111111111111", "positions_angstrom": [[1.98, 3.914, 7.828], [7.871, 2.614, 7.946], [5.545, 5.747, 6.45], [4.866, 7.366, 9.954], [4.013, 0.08, 5.87], [4.945, 0.453, 10.484], [5.454, 4.672, 10.454], [2.329, 4.47, 11.001], [9.98, 6.447, 5.068], [8.68, 1.343, 10.39], [4.756, 4.007, 8.218], [6.06, 9.73, 10.226], [0.583, 4.335, 8.558], [8.145, 8.234, 12.063], [4.087, 9.172, 14.257], [0.914, 9.46, 8.808], [7.845, 2.907, 6.331], [3.243, 3.31, 10.303], [2.094, 0.089, 9.473], [8.814, 4.104, 5.81], [8.344, 1.584, 5.496], [6.611, 7.559, 8.127], [1.002, 4.284, 5.414], [5.262, 9.753, 6.486], [1.362, 9.98, 6.294], [8.335, 0.04, 6.018], [10.143, 5.045, 5.909], [8.754, 1.459, 12.12], [5.351, 8.254, 5.863], [9.332, 6.477, 15.047], [7.336, 0.95, 12.784], [2.798, 0.661, 8.122], [8.118, 3.837, 10.204], [7.612, 6.814, 12.545], [4.831, 1.038, 12.005], [9.176, 7.733, 5.707], [5.084, 4.227, 6.648], [10.095, 8.07, 7.004], [2.203, 3.553, 6.24], [0.196, 9.522, 7.359], [6.27, 3.27, 6.08], [4.989, 9.603, 8.073], [5.774, 0.88, 13.332], [9.394, 0.018, 7.273], [9.817, 0.396, 12.667], [4.747, 3.41, 9.694], [2.123, 1.965, 5.935], [4.935, 6.109, 11.018], [7.84, 6.654, 14.186], [5.29, 1.857, 9.68], [6.756, 10.362, 6.357], [8.835, 9.25, 5.089], [3.332, 5.791, 11.349], [5.557, 9.77, 13.706], [10.26, 2.956, 8.73], [2.582, 0.539, 6.522], [6.294, 7.138, 6.58], [1.151, 0.743, 10.541], [7.734, 7.048, 5.899], [5.993, 6.553, 12.183], [8.557, 5.65, 11.895], [8.058, 4.102, 11.844], [6.752, 3.835, 12.675], [1.734, 3.957, 12.368], [3.742, 7.606, 13.883], [10.331, 5.324, 7.511], [3.493, 10.214, 10.264], [1.124, 4.975, 9.962], [8.742, 2.65, 9.325], [5.433, 1.769, 14.595], [3.7, 4.014, 5.832], [5.65, 8.524, 9.133], [7.171, 2.091, 18.11], [1.825, 7.339, 22.404], [5.322, 0.656, 23.932], [0.074, 0.969, 22.105], [5.321, 3.463, 23.87], [3.228, 5.197, 18.916], [8.825, 2.088, 22.399], [3.759, 3.416, 19.71], [8.58, 10.039, 19.502], [1.822, 0.656, 23.927], [5.237, 6.3, 18.636], [5.453, 9.91, 19.31], [5.326, 8.716, 23.878], [5.326, 7.34, 22.408], [3.299, 5.114, 14.95], [1.85, 7.693, 20.208], [3.575, 10.004, 23.503], [3.709, 7.623, 18.221], [0.076, 10.006, 23.501], [10.272, 5.237, 14.641], [3.574, 0.97, 22.112], [8.825, 5.903, 23.929], [5.32, 5.902, 23.931], [7.078, 8.748, 21.926], [1.815, 1.215, 18.196], [0.074, 6.222, 22.109], [8.856, 0.906, 17.989], [5.281, 7.53, 20.336], [1.823, 5.902, 23.925], [3.574, 6.223, 22.109], [1.821, 3.463, 23.864], [7.074, 6.224, 22.116], [1.914, 6.86, 16.484], [3.568, 3.492, 21.914], [0.072, 4.752, 23.494], [3.553, 2.379, 18.083], [0.074, 8.743, 21.923], [8.524, 4.656, 19.434], [10.355, 3.543, 19.735], [3.57, 4.753, 23.495], [5.323, 2.088, 22.402], [8.862, 2.22, 20.299], [5.619, 4.547, 19.45], [7.076, 10.006, 23.507], [5.321, 2.209, 20.34], [1.823, 2.088, 22.396], [7.002, 8.786, 19.852], [1.828, 8.714, 23.873], [8.823, 3.464, 23.868], [0.069, 3.494, 21.911], [3.811, 6.84, 15.842], [8.994, 6.416, 18.519], [0.091, 9.16, 19.784], [0.183, 10.367, 18.093], [7.072, 3.497, 21.916], [7.074, 0.973, 22.118], [8.826, 8.715, 23.881], [10.348, 2.463, 18.081], [0.062, 7.765, 18.31], [7.072, 4.753, 23.5], [7.061, 3.159, 19.748], [3.545, 9.173, 19.637], [8.897, 7.588, 20.303], [8.829, 0.657, 23.929], [1.831, 6.612, 18.481], [1.77, 2.659, 20.071], [8.831, 6.243, 16.578], [0.401, 5.17, 18.623], [1.572, 1.481, 16.258], [3.583, 8.746, 21.922], [10.103, 7.895, 14.769], [8.826, 7.342, 22.409], [1.289, 9.423, 15.984], [8.214, 9.436, 14.316], [9.176, 2.988, 12.39], [1.253, 3.934, 16.093], [1.819, 1.443, 12.739], [9.638, 9.486, 10.689], [3.054, 10.156, 17.929], [5.352, 5.905, 16.683], [1.64, 6.219, 13.445], [4.347, 8.936, 15.853], [8.168, 0.067, 16.436], [7.077, 7.284, 18.475], [1.805, 10.266, 20.092], [5.635, 4.208, 14.691], [5.225, 0.628, 17.035], [2.812, 10.088, 13.938]]}, "structure_after_r2SCAN": {"cell_angstrom": [10.5, 10.5, 29.0], "elements": "O O O O O Si O Si O O O O Si O Si O Si O Si O O O O Si O Si Si Si O Si O O O Si O Si Si O Si Si O O Si O O Si O Si O O O O O O O Si Si O O O O Si O O O O O O Si O O Si O Hf O O O O Hf Hf O O Hf O O Hf O O Hf O Hf O O O O O Hf O Hf O O O O O O O Hf O O O Hf Hf Hf O O Hf O Hf Hf O O O Hf Hf Hf O O O O O O Hf Hf Hf O O Hf O O O O O O Hf Sr Sr O Sr Sr Sr O O Sr O O O O Sr Sr O", "tags": "0001011101010110011000000001011011100000001011011100110001011111101111011222212112112211212122221211222212212112211212122211112221121112111112121111111111111111", "positions_angstrom": [[1.98, 3.914, 7.828], [7.871, 2.614, 7.946], [5.545, 5.747, 6.45], [4.82, 7.372, 9.895], [4.013, 0.08, 5.87], [4.908, 0.464, 10.454], [5.424, 4.676, 10.453], [2.31, 4.516, 10.995], [9.98, 6.447, 5.068], [8.636, 1.401, 10.377], [4.756, 4.007, 8.218], [6.034, 9.742, 10.221], [0.583, 4.335, 8.558], [8.074, 8.326, 11.937], [3.987, 9.345, 14.123], [0.914, 9.46, 8.808], [7.845, 2.907, 6.331], [3.208, 3.341, 10.306], [2.085, 0.102, 9.475], [8.814, 4.104, 5.81], [8.344, 1.584, 5.496], [6.611, 7.559, 8.127], [1.002, 4.284, 5.414], [5.262, 9.753, 6.486], [1.362, 9.98, 6.294], [8.335, 0.04, 6.018], [10.143, 5.045, 5.909], [8.692, 1.544, 12.098], [5.351, 8.254, 5.863], [9.298, 6.654, 14.92], [7.268, 1.078, 12.75], [2.798, 0.661, 8.122], [8.122, 3.901, 10.174], [7.58, 6.903, 12.447], [4.784, 1.143, 11.928], [9.176, 7.733, 5.707], [5.084, 4.227, 6.648], [10.095, 8.07, 7.004], [2.203, 3.553, 6.24], [0.196, 9.522, 7.359], [6.27, 3.27, 6.08], [4.989, 9.603, 8.073], [5.699, 1.032, 13.27], [9.394, 0.018, 7.273], [9.738, 0.466, 12.647], [4.713, 3.412, 9.693], [2.123, 1.965, 5.935], [4.908, 6.132, 10.974], [7.797, 6.781, 14.084], [5.24, 1.853, 9.614], [6.756, 10.362, 6.357], [8.835, 9.25, 5.089], [3.308, 5.837, 11.304], [5.486, 9.928, 13.643], [10.26, 2.956, 8.73], [2.582, 0.539, 6.522], [6.294, 7.138, 6.58], [1.137, 0.791, 10.517], [7.734, 7.048, 5.899], [5.971, 6.616, 12.107], [8.55, 5.748, 11.817], [8.066, 4.195, 11.814], [6.768, 3.951, 12.661], [1.704, 4.059, 12.374], [3.712, 7.769, 13.739], [10.331, 5.324, 7.511], [3.474, 10.181, 10.246], [1.108, 4.999, 9.947], [8.734, 2.694, 9.319], [5.336, 1.954, 14.501], [3.7, 4.014, 5.832], [5.645, 8.532, 9.13], [7.091, 2.389, 17.937], [1.733, 7.668, 22.244], [5.231, 0.985, 23.772], [-0.017, 1.299, 21.945], [5.23, 3.792, 23.71], [3.147, 5.504, 18.792], [8.734, 2.418, 22.239], [3.671, 3.722, 19.557], [8.484, 10.332, 19.31], [1.731, 0.986, 23.767], [5.155, 6.601, 18.502], [5.367, 10.203, 19.147], [5.234, 9.046, 23.718], [5.234, 7.67, 22.248], [3.268, 5.314, 14.859], [1.763, 8.002, 20.054], [3.484, 10.334, 23.343], [3.614, 7.899, 18.058], [-0.015, 10.336, 23.341], [10.223, 5.404, 14.536], [3.482, 1.3, 21.952], [8.733, 6.233, 23.769], [5.228, 6.232, 23.771], [6.987, 9.078, 21.766], [1.738, 1.495, 18.053], [-0.017, 6.552, 21.95], [8.782, 1.214, 17.812], [5.191, 7.846, 20.177], [1.731, 6.232, 23.765], [3.482, 6.553, 21.949], [1.729, 3.793, 23.704], [6.982, 6.553, 21.956], [1.818, 7.061, 16.329], [3.476, 3.822, 21.754], [-0.02, 5.082, 23.334], [3.446, 2.709, 17.91], [-0.018, 9.073, 21.763], [8.439, 4.947, 19.288], [10.265, 3.83, 19.582], [3.479, 5.082, 23.336], [5.232, 2.418, 22.242], [8.773, 2.513, 20.128], [5.529, 4.833, 19.268], [6.984, 10.336, 23.348], [5.229, 2.514, 20.173], [1.732, 2.417, 22.236], [6.92, 9.092, 19.691], [1.736, 9.044, 23.713], [8.732, 3.794, 23.708], [-0.022, 3.824, 21.751], [3.734, 7.062, 15.724], [8.921, 6.706, 18.398], [0.004, 9.461, 19.628], [0.104, 10.668, 17.949], [6.981, 3.827, 21.756], [6.983, 1.303, 21.958], [8.734, 9.045, 23.721], [10.284, 2.774, 17.906], [-0.007, 8.072, 18.145], [6.981, 5.083, 23.34], [6.97, 3.454, 19.583], [3.461, 9.456, 19.504], [8.822, 7.903, 20.143], [8.738, 0.986, 23.769], [1.745, 6.902, 18.338], [1.683, 2.942, 19.919], [8.801, 6.492, 16.456], [0.319, 5.478, 18.533], [1.518, 1.7, 16.087], [3.492, 9.076, 21.762], [10.055, 8.063, 14.573], [8.734, 7.672, 22.249], [1.182, 9.642, 15.869], [8.109, 9.543, 14.24], [9.173, 3.062, 12.35], [1.216, 4.15, 16.01], [1.598, 1.6, 12.784], [9.627, 9.568, 10.666], [2.976, 10.439, 17.795], [5.301, 6.182, 16.558], [1.608, 6.372, 13.368], [4.176, 9.159, 15.728], [8.161, 0.353, 16.246], [7.003, 7.573, 18.333], [1.722, 10.568, 19.939], [5.606, 4.402, 14.664], [5.092, 0.925, 16.911], [2.71, 10.232, 13.757]]}, "run_times": ["melt and quench of 2 cells with the learned potential PET-MAD, 64 runs (160 atoms): 2,060 to 5,392 s each on 4 vCPUs (AMD EPYC, Intel Xeon).", "r²SCAN relaxation, 127 runs (160 atoms): 83 to 706 s each on 16 vCPUs (AMD EPYC, Intel Xeon).", "HSE06 single point, 4 runs (160 atoms): 406 to 810 s each on 16 vCPUs (AMD EPYC, Intel Xeon)."]}